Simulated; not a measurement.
{"formula": "BiOF", "space_group": "Pbcm", "property": "band gap under pressure", "method": {"name": "r²SCAN, from cells of slightly less and more volume with the shape and atoms relaxed, at 0 K", "program": "dft", "known_error": "In our tests of r²SCAN on nine mostly stiff crystals without moments, the gap's dE/d ln V was on average 1.0 eV from the measured one and its dE/dP 7 meV per GPa, though a soft crystal's error per GPa can be many times that."}, "notes": ["The slopes leave out spin–orbit coupling, which can change them.", "The remaining notes are on the crystal's structure and ground state.", "With spin–orbit coupling a gap in r²SCAN is usually too narrow, so it needn't be nearer the real one than the gap without."], "structure": {"cell": {"a": 6.221, "b": 5.353, "c": 5.312}, "sites": [["Bi", "4d", 0.2064, 0.0156, 0.25], ["O", "4c", 0.9963, 0.25, 0], ["F", "4d", 0.3505, 0.4519, 0.25]], "relaxed_in": "r²SCAN", "starting_structure": "a calculated one from the Alexandria database"}, "values": {"gap_slope_with_pressure_meV_per_GPa": 53.3, "gap_slope_with_log_volume_eV": -3.2, "least_direct_gap_slope_with_log_volume_eV": -3.2, "hydrostatic_bulk_modulus_GPa": 60.2}, "ground_state": {"method": "r²SCAN", "program": "dft", "energy_above_hull_meV_per_atom": 0, "band_gap_eV": 3.67, "band_gap_with_spin_orbit_eV": 3.21, "magnetic_order": "none"}, "notes_on_the_results": {"notes": ["With 2% less and more volume (steps of 0.02 in ln V), and the shape and atoms relaxed, the pressure changes by +1.30 and −1.10 GPa, which is a bulk modulus of 60.2 GPa. Each 1% of volume changes a by 0.34%, b by 0.39% and c by 0.27%.", "The r²SCAN gap changes by +68 meV when squeezed and by −61 meV when stretched, so dE/d ln V is −3.20 eV and dE/dP is 53.3 meV per GPa.", "The gap stays direct, so the least direct gap has nearly the same slope.", "The remaining notes are on the crystal's structure and ground state.", "The crystal's relaxation began in space group P2_1/c with 12 atoms in the primitive cell, and ended within 0.03 Å of the higher symmetry of space group Pbcm.", "Without spin–orbit coupling, a wide gap in r²SCAN of an oxide of Bi is typically within about 10% of the measured edge of absorption."]}, "run_times": {"this_property": ["r²SCAN relaxation in a fixed cell, 7 runs (12 atoms, 200 k-points): from 6 s (1 step) to 22 s (5 steps) on 16 vCPUs (Intel Xeon), summing to 2.0 min.", "r²SCAN single point with band energies, 3 runs (12 atoms, 54 k-points, bands at 53 k-points): 9 s each on 4 vCPUs (Intel Xeon), summing to 27 s.", "Together these used 33 vCPU-minutes."]}}